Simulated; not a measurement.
{"formula": "Cu2ZnSnSe3S", "space_group": "P1", "property": "surface energy and band edges", "of": {"face": "(1 -1 0)", "terminations": ["CuSe, with ZnSe at 0.21 Å beneath it as cut", "CuSnSeS, with ZnSe at 1.90 Å beneath it as cut"]}, "method": {"name": "r²SCAN on a slab, with HSE06 for the band edges that are marked so", "program": "dft", "known_error": "In our tests on ten faces, ionisation energies were on average 0.4 eV off in HSE06 and 0.8 in r²SCAN, and up to 1.1 and 1.7 too low (MgO), and seven faces' affinities 0.3 and 0.4 eV off on average, and up to 0.9 and 1.2; the surface energy is untested."}, "notes": ["The band edges given are the crystal's own.", "The surface stress is rough: in our test on one face of a metal, it went from 0.8 to 1.9 N/m with the mesh and the thickness.", "The cut breaks 2.2 Cu–S (2.27 Å), 2.2 Cu–Se (2.42 Å), 2.2 Sn–Se (2.57 Å) and 2.2 Zn–Se (2.47 Å) bonds per nm², for the two new faces together.", "The slab's two sides differ, so its energy and stress are their means, and any pair of numbers is in the order of the terminations.", "The slab is bare and stoichiometric. A learned potential (PET-OMat) chose its cut and starting positions, from which r²SCAN relaxed it, with its middle held. A reconstruction may have been missed.", "The values leave out spin–orbit coupling.", "The remaining notes are on the crystal's structure and ground state.", "r²SCAN puts Cu's and Ag's filled d levels too high, so such a compound's gap is typically 0.6 to 1.1 eV too narrow, and can close."], "caution": "Some of these results are doubtful; see the notes after them.", "structure": {"cell": {"a": 5.625, "b": 5.627, "c": 6.872, "alpha": 114.05, "beta": 113.9, "gamma": 90.16}, "sites": [["Cu", "1a", 0, 0, 0], ["Cu", "1a", 0.2953, 0.7635, 0.5282], ["Zn", "1a", 0.5277, 0.4827, 0.0084], ["Sn", "1a", 0.7702, 0.2402, 0.5157], ["Se", "1a", 0.1623, 0.6411, 0.7755], ["Se", "1a", 0.3739, 0.373, 0.2542], ["Se", "1a", 0.9134, 0.8537, 0.2547], ["S", "1a", 0.6448, 0.1129, 0.7714]], "relaxed_in": "r²SCAN", "starting_structure": "a calculated one from the Materials Project", "slab": {"atoms": 40, "thickness_A": 19.9, "surface_cell": {"a": 6.87, "b": 6.89, "gamma": 109.5}}}, "values": {"mean_surface_energy_J_per_m2": 0.5, "ionisation_energy_eV": [5.51, 5.27], "electron_affinity_eV": [5.32, 5.08], "ionisation_energy_hse06_eV": [6.16, 5.47], "electron_affinity_hse06_eV": [5.25, 4.56], "work_function_eV": [5.53, 5.28], "mean_tensile_surface_stress_averaged_over_directions_N_per_m": 0.5, "outer_atoms_move_out_from_slab_middle_A": [{"Se": -0.01, "Cu": -0.69}, {"Se": 0.07, "Sn": 0.13, "Cu": -0.54, "S": -0.01}]}, "ground_state": {"method": "r²SCAN", "program": "dft", "energy_above_hull_meV_per_atom": 16, "magnetic_order": "none"}, "notes_on_the_results": {"notes": ["The slab has no gap, because its faces have states of their own or charge passes between them. Moments or a larger reconstruction could open a gap and lower the energy.", "HSE06 was run on a mesh that is coarse for a slab with no gap, so its band edges are less sure.", "Another cut of this face gives 0.49 J/m², as the mean of its two sides."]}, "run_times": {"this_property": ["The learned potential PET-OMat, first guess at the structure, which DFT may not use (8 atoms): 15 s on 4 vCPUs (AMD EPYC).", "The learned potential PET-OMat, screening and relaxations of candidate slabs, 6 runs (at most 128 atoms): from 37 s (1 face) to 2.5 min (14 faces) on 16 vCPUs, summing to 7.2 min.", "r²SCAN single point, 34 runs: from 22 s (16 atoms, 105 k-points) to 5.3 min (64 atoms, 48 k-points, cell with vacuum) on 16 vCPUs (AMD EPYC), summing to 68 min.", "r²SCAN single point, 8 runs: from 22 s (8 atoms, 150 k-points) to 59 s (24 atoms, 9 k-points, cell with vacuum) on 4 vCPUs (AMD EPYC), summing to 4.7 min.", "r²SCAN relaxation in a fixed cell, 6 runs (cell with vacuum): from 45 s (24 atoms, 16 k-points, 5 steps) to 3.4 min (40 atoms, 36 k-points, 5 steps) on 16 vCPUs (AMD EPYC), summing to 10 min.", "HSE06 single point with band energies, 2 runs (8 atoms, 100 k-points): 54 s (bands at 7 k-points) and 57 s (bands at 2 k-points) on 16 vCPUs (AMD EPYC).", "HSE06 single point, 3 runs: from 3.0 min (8 atoms, 100 k-points) to 11 min (24 atoms, 9 k-points, cell with vacuum) on 16 vCPUs (AMD EPYC), summing to 25 min.", "r²SCAN single point with band energies, 2 runs (8 atoms, bands at 1 k-point): 20 s (100 k-points) and 22 s (5×5×5 k-mesh) on 4 vCPUs (AMD EPYC).", "Together these used 30 vCPU-hours.", "These runs were for 11 cuts of its faces together."]}}